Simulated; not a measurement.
{"formula": "AgCuIn2Te2Se2", "space_group": "C2", "property": "electric field gradients and quadrupole couplings", "method": {"name": "r²SCAN+rVV10", "program": "dft", "known_error": "In our tests on 74 crystals, 83 quadrupole couplings of various elements lay typically 10% from the measured ones, and within 25% four times in five, though small ones can be far off."}, "notes": ["The gradients are for atoms at rest. Vzz is the tensor's principal value of largest size. A coupling is the size of eQVzz/h, for the isotope's tabulated quadrupole moment Q (Stone, IAEA, INDC(NDS)-0833, 2021). A site's number counts its element's sites in the structure's order.", "Spin–orbit coupling is left out, which can move the gradients at and beside In and Te. In our tests it moved some heavy elements' by next to nothing, and Bi's in Bi₂Se₃ by over half.", "The remaining notes are on the crystal's structure and ground state.", "The ground state's two gaps alone don't show whether spin–orbit coupling has inverted the bands.", "r²SCAN+rVV10 puts Cu's and Ag's filled d levels too high, so such a compound's gap is typically 0.6 to 1.1 eV too narrow, and can close.", "With spin–orbit coupling a gap in r²SCAN+rVV10 is usually too narrow, unless the bands are inverted, so it needn't be nearer the real one than the gap without."], "caution": "Some of these results are doubtful; see the notes after them.", "values": {"sites": {"Ag": {"Vzz_1e21_V_per_m2": -1.59, "asymmetry": 1.0}, "Cu": {"Vzz_1e21_V_per_m2": -1.27, "asymmetry": 0.35, "Vzz_axis": "along a", "isotope": "63Cu", "quadrupole_coupling_size_MHz": 6.74, "highest_NQR_line_MHz": 3.44}, "In1": {"Vzz_1e21_V_per_m2": 2.17, "asymmetry": 0.76, "isotope": "115In", "quadrupole_coupling_size_MHz": 40.5, "highest_NQR_line_MHz": 6.42}, "In2": {"Vzz_1e21_V_per_m2": -3.48, "asymmetry": 0.53, "isotope": "115In", "quadrupole_coupling_size_MHz": 64.9, "highest_NQR_line_MHz": 10.6}, "Te": {"Vzz_1e21_V_per_m2": -25.9, "asymmetry": 0.73}, "Se": {"Vzz_1e21_V_per_m2": -15.9, "asymmetry": 0.54}}}, "structure": {"cell": {"a": 8.601, "b": 12.199, "c": 6.129, "beta": 134.61}, "sites": [["Ag", "2a", 0, 0, 0], ["Cu", "2b", 0, 0.2777, 0.5], ["In", "2a", 0, 0.5087, 0], ["In", "2b", 0, 0.7693, 0.5], ["Te", "4c", 0.2241, 0.147, 0.9607], ["Se", "4c", 0.2337, 0.3841, 0.4907]], "relaxed_in": "r²SCAN+rVV10", "starting_structure": "a calculated one from the Materials Project"}, "ground_state": {"method": "r²SCAN+rVV10", "program": "dft", "energy_above_hull_meV_per_atom": 26, "magnetic_order": "none"}, "notes_on_the_results": {"notes": ["By Löwdin's projections, Cu's d orbitals hold 9.83 electrons, and dxy + dx²−y² − (dxz + dyz)/2 − dz² is 0.00, with z along the axis of Vzz. These counts move charge from anions to cations, so they compare only between sites with like neighbours, and to about 0.03 electron. A positive imbalance makes Vzz more positive, but uneven p orbitals, which aren't counted, often outweigh it.", "Where the asymmetry is near 1, Vzz's sign and axis say little."]}, "run_times": {"this_property": ["r²SCAN+rVV10 single point with electric field gradients (8 atoms, 189 k-points): 27 s on 4 vCPUs (AMD EPYC).", "r²SCAN+rVV10 single point (8 atoms, 189 k-points): 34 s on 4 vCPUs (AMD EPYC).", "Together these used 4.1 vCPU-minutes."]}}